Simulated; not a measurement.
{"property": "binding of a point defect to a dislocation", "host": "AlSb", "host_structure": "zinc-blende", "dislocation": "90° Shockley partial", "burgers_vector": "1/6⟨112⟩, 2.52 Å long", "line": "⟨110⟩", "glide_plane": "{111}", "core": "Sb core", "form": "glide set, with the double-period reconstruction", "defect": "Al in place of Sb", "series": ["Substitutes for Sb, and its vacancy, at the 90° Shockley partial (Sb core; double period) in AlSb, by defect", "Al in place of Sb at the dislocations of AlSb, by dislocation"], "definition": "The defect's energy in the perfect crystal less that at its best place found at the core, each over the same cell without it, so that a positive value means attraction. The defect is defined by the atoms added and removed, and may take any shape. The main value has the Fermi level 40% of the way up each method's own gap, which is about as near to the middle as the clean cores stay neutral in both r²SCAN and HSE06, and on each side the charge that HSE06 makes stable there, among those found. The cores' own bands keep their filling.", "cell": "A periodic cell of 576 atoms, 17.5 Å long along the line, has two straight dislocations of opposite sign, joined by a ribbon of intrinsic stacking fault. Each lies 21 Å from the nearest other, and the cell was strained to cancel its mean stress, except along the line. The two cores are chemically unlike, and can carry opposite charges, which shifts each one's electrostatic potential. One dislocation takes the defect.", "method": "Plane-wave PAW DFT in our DFT code, at 0 K, with no vibrations or spin–orbit coupling. Every run has a cutoff of 330 eV (the middle of its fade, and below the program's default for many elements), with our DFT code's larger frozen core for Sb, and Gaussian smearing of 0.01 eV. r²SCAN relaxed the structures, at its own lattice. The values in HSE06 and a dielectric-dependent r²SCAN hybrid (9.7% exact exchange, which is 1/ε∞ in r²SCAN) are single points on those. Each supercell's energy follows our DFT code's search for lower electronic states, magnetic ones included. The reference is a perfect supercell of 576 atoms with the same length along the line. Forces are under 0.02 eV/Å, at the k-point (¼, ¼, ¼). Charged cells have Kumagai and Oba's correction, with r²SCAN's static permittivity (a mean of 11.6), and the two cells are aligned by the potential at the atoms farthest from the cores. A charge counts only where our own test finds its carriers bound to the defect, and not spread through the cell or along a core. A carrier that only a hybrid's own relaxation would trap is missed.", "search": "At the core the learned potential PET-MAD made 64 relaxations, from unlike sites and from random leaps. At each charge of the main search another learned potential relaxed 44 starts. DFT relaxed 19 structures: the lowest of those and some sites picked for their strain or bonding, and at other charges its own lowest and some with a bond opened. The perfect crystal was searched likewise, with 14 in DFT.", "known_errors": "This kind of calculation missed its small check against measurements. In Si, r²SCAN binds neutral O 44% and neutral B 90% more strongly than measured, and neutral Au 53% more weakly, though measurements average over sites. A weaker check of sites, mostly against images of nitride alloys, passed with 9 of 10: in eight cases in GaN, AlN and diamond (four from one experiment) r²SCAN puts the solute on the observed side of the core, as its size alone would, and in GaN it picks the dislocation that gathers more Al, but not the one that gathers more Mg. Binding energies in other hosts, and the charge levels, are unchecked. In 15 repeats, a cell with 1.8 times the atoms changed r²SCAN's binding by 0.025 eV (3%) on average, and by up to 0.08 eV (20%) for a charged dopant in GaAs. In 5, a longer line changed it by 0.016 eV (1%) on average. In 29 random cases, two searches from different seeds, one twice as wide and neither with exchanges of atoms, gave main values within 0.05 eV in 25. For a vacancy and an interstitial in SiC they differed by 0.6 and 0.7 eV (19 and 66%). In 6 cases the energy at some charge differed by over 0.1 eV, so the other charges and the levels are less sure. On 67 bindings in 14 semiconductors, r²SCAN in VASP differed by 0.024 eV (2%) on average, and at most by 0.18 eV (43%), for Cu in InP. That leaves out five in which VASP ended in another spin state, and those in which it gave no value. In 58 tests of r²SCAN, PBEsol and RPBE on small cells, these settings gave forces within 0.5% of those at 600 eV with the default cores.", "doubts": ["A charged defect's binding here includes the electrostatic potential of a charged line, which depends on the distance to the other core, and in a real crystal on its screening."], "charge": {"at_the_core": -2, "in_the_perfect_crystal": -1}, "binding_energy_eV": {"r²SCAN": 1.8, "HSE06": 1.8, "dielectric-dependent r²SCAN hybrid": 1.83}, "agreement": "All find attraction. They span 0.03 eV, or 2% of their mean size.", "by_charge": {"+2": {"r²SCAN at the core": "not calculated", "r²SCAN in the perfect crystal": "leaves holes in a band"}, "+1": {"r²SCAN at the core": "not calculated", "r²SCAN in the perfect crystal": "4 Al at 2.67–2.69 Å, 3.0 μB"}, "0": {"r²SCAN at the core": "4 Al at 2.50–2.69 Å, 0.0 μB, and metastable, as freeing carriers to a band gains 0.98 eV", "r²SCAN in the perfect crystal": "4 Al at 2.62–2.64 Å, 2.0 μB"}, "−1": {"r²SCAN at the core": "3 Al + 1 Sb at 2.52–2.74 Å, 1.0 μB", "r²SCAN in the perfect crystal": "4 Al at 2.53–2.62 Å, 1.0 μB", "binding_eV": {"r²SCAN": 1.61, "HSE06": 1.63}}, "−2": {"r²SCAN at the core": "3 Al + 1 Sb at 2.50–2.78 Å, 0.0 μB", "r²SCAN in the perfect crystal": "4 Al at 2.51 Å, 0.0 μB", "binding_eV": {"r²SCAN": 1.86, "HSE06": 1.87}}, "−3": {"r²SCAN at the core": "3 Al + 1 Sb at 2.50–2.80 Å, 1.0 μB, but not stable while the clean core is neutral, so the core itself may hold these carriers", "r²SCAN in the perfect crystal": "not calculated"}}, "charge_levels": {"about": "Transitions between the charges that count, in eV above the perfect crystal's valence edge, so with no shallow, hydrogen-like ones. HSE06 has only the charges that r²SCAN makes stable, or nearly so, in or near its gap, at the core or in the crystal. The core's are given only within the window in which the clean core stays neutral, as judged by the clean array's bands and by opening a bond to trap two carriers. Here it's narrowed by a deeper trap, which separate runs found by relaxing a guest's charged form without the guest.", "r²SCAN": {"crystal's_gap": 1.52, "in_the_perfect_crystal": {"+1/0": 0.04, "0/−1": 0.32, "−1/−2": 0.66}, "window": [0.31, 0.63], "at_the_core": {"−1/−2": 0.41}, "binding_eV_with_the_Fermi_level_at_the_window's_ends": [1.6, 1.83]}, "HSE06": {"crystal's_gap": 1.79, "in_the_perfect_crystal": {"+1/0": 0.16, "0/−1": 0.45, "−1/−2": 0.78}, "window": [0.31, 0.85], "at_the_core": {"−1/−2": 0.55}, "binding_eV_with_the_Fermi_level_at_the_window's_ends": [1.49, 1.87]}}, "structures_in_r²SCAN": {"about": "Of the main states. Atoms are given in Å from the guest, with z along the line, and at the core y normal to {111}. The crystal's nearest neighbours are 2.68 Å apart. A Löwdin charge depends on its basis, and suits only a comparison of the two places.", "clean_core": {"period_ang": 8.74, "in_8.74_ang_of_line": {"rings_of_3_4_5_or_7_atoms": {"5": 4, "7": 8}, "atoms_without_their_four_usual_neighbours": {"Sb bonded to 3 Al and 1 Sb": 4}}, "shortest_and_longest_bonds_ang": {"Al–Sb": [2.61, 2.79], "Sb–Sb": [2.9, 2.9]}, "least_and_greatest_bond_angle_deg": [95, 133]}, "at_the_core": {"ang_from_the_core's_middle": 0.8, "side": "the extra half-plane's (compressed)", "clean_site's_Voronoi_volume_percent_over_the_crystal's": 5.4, "clean_site's_neighbours": {"Al": 3, "Sb": 1}, "electron's_potential_energy_at_the_clean_site_over_the_far_atoms'_eV": -0.82, "nearest_atoms": "3 Al + 1 Sb at 2.50–2.78 Å", "ang_off_its_site": 0.02, "host_atoms_that_moved_over_0.3_bonds": 0, "Lowdin_charge_e": -0.19, "moment_added_to_the_cell_muB": 0.0, "charge_correction_eV": 0.22, "atoms": ["Al 0.00 0.00 0.00", "Al 1.38 1.10 1.78", "Al 0.51 -2.44 -0.59", "Al -0.12 1.13 -2.32", "Sb -2.51 0.05 1.19", "Sb -2.59 0.17 -3.01", "Al -3.83 1.08 -0.85", "Sb -1.87 -3.57 -0.78", "Sb 3.89 0.17 1.34", "Sb 0.75 3.75 1.54", "Al -3.02 -2.54 1.36", "Sb 1.78 -3.51 1.50", "Sb 1.28 0.03 4.28", "Sb 1.20 0.04 -4.39", "Al 0.74 -2.58 3.76", "Al -0.67 4.60 -0.66", "Sb 0.55 3.73 -2.87", "Sb 1.78 -3.54 -2.72"]}, "in_the_perfect_crystal": {"nearest_atoms": "4 Al at 2.53–2.62 Å", "ang_off_its_site": 0.08, "host_atoms_that_moved_over_0.3_bonds": 0, "Lowdin_charge_e": -0.26, "moment_added_to_the_cell_muB": 1.0, "guest's_Hirshfeld_moment_muB": 0.24, "charge_correction_eV": 0.05, "atoms": ["Al 0.00 0.00 0.00", "Al -1.20 0.82 2.07", "Al 2.37 0.93 -0.12", "Al -0.13 -2.57 -0.14", "Al -1.16 0.77 -2.22", "Sb 1.19 -3.53 2.05", "Sb 3.73 0.02 2.07", "Sb -1.28 3.53 2.14", "Sb -1.25 3.49 -2.23", "Sb -0.03 0.00 4.33", "Sb -3.78 0.00 2.14", "Sb -3.75 -0.02 -2.24", "Sb 3.76 0.01 -2.24", "Sb 1.22 -3.57 -2.25", "Sb 2.53 3.60 -0.07", "Sb -2.58 -3.61 -0.07", "Sb 0.01 -0.03 -4.47"]}}, "run_times": ["r²SCAN relaxation of the host alone in the dipole's cell, with a search for lower electronic states, in our DFT code (576 atoms): 659 s on 32 vCPUs (AMD EPYC).", "a search of a defect's sites and shapes, with the learned potential PET-MAD, 2 runs (576 atoms): 221 to 311 s each on 16 vCPUs (AMD EPYC, AMD EPYC 9755).", "r²SCAN relaxation of the defect in the dipole's cell, with a search for lower electronic states, in our DFT code, 19 runs (576 atoms): 36 to 254 s each on one H100.", "relaxations with a learned potential, and not DFT, 10 runs (576 atoms): 3 to 7 s each on one shared H100.", "r²SCAN relaxation of the host after the guest has left, in the dipole's cell, with a search for lower electronic states, in our DFT code (576 atoms): 43 s on one H100.", "HSE06 single point of the defect in the dipole's cell, with a search for lower electronic states, in our DFT code, 3 runs (576 atoms): 63 to 71 s each on one H100.", "HSE06 single point of the host alone in the dipole's cell, with a search for lower electronic states, in our DFT code (576 atoms): 63 s on one H100.", "r²SCAN relaxation of carriers that the clean core traps, in the dipole's cell, with a search for lower electronic states, in our DFT code, 2 runs (576 atoms): 58 to 95 s each on one H100.", "HSE06 single point of carriers that the clean core traps, in the dipole's cell, with a search for lower electronic states, in our DFT code (576 atoms): 68 s on one H100.", "dielectric-dependent r²SCAN hybrid single point of the defect in the dipole's cell, with a search for lower electronic states, in our DFT code (576 atoms): 91 s on one H100.", "dielectric-dependent r²SCAN hybrid single point of the host alone in the dipole's cell, with a search for lower electronic states, in our DFT code (576 atoms): 90 s on one H100.", "r²SCAN relaxation of the host alone in the perfect supercell, with a search for lower electronic states, in our DFT code (576 atoms): 31 s on one H100.", "r²SCAN relaxation of the defect in the perfect supercell, with a search for lower electronic states, in our DFT code, 14 runs (576 atoms): 35 to 421 s each on one H100.", "HSE06 single point of the defect in the perfect supercell, with a search for lower electronic states, in our DFT code, 4 runs (576 atoms): 64 to 164 s each on one H100.", "HSE06 single point of the host alone in the perfect supercell, with a search for lower electronic states, in our DFT code (576 atoms): 67 s on one H100.", "dielectric-dependent r²SCAN hybrid single point of the defect in the perfect supercell, with a search for lower electronic states, in our DFT code (576 atoms): 113 s on one H100.", "dielectric-dependent r²SCAN hybrid single point of the host alone in the perfect supercell, with a search for lower electronic states, in our DFT code (576 atoms): 93 s on one H100."]}